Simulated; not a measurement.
{"step": "Ti(cyclo[CCHCHCHCH])* → Ti* + cyclo[CCHCHCHCH]*", "face": "TiSi(210)", "about": "Part of a network of reactions for the thermal atomic layer deposition of TiSi on itself. The slab was cut from the crystal at rev-vdW-DF2's lattice (a = 6.520, b = 3.632, c = 4.994 Å), and is 8.2 Å thick, with its lowest 56% of atoms held and Si outermost. In rev-vdW-DF2 it had the lowest surface energy of 38 endings of 9 low-index faces that aren't polar, each in its smallest cell, at chemical potentials midway between those of the film's equilibria with its two neighbouring solids. In rev-vdW-DF2's tests of this slab with Cl, CO and an adatom, a finer k-mesh than the energies' moved an energy of adsorption by up to 0.005 eV (0.3%), a wider cell (where the site was the same) by 0.006 eV (0.4%), and more held layers by 0.03 eV (1.6%), where the percentages are of those energies' mean size.", "method": "Plane-wave PAW DFT in our DFT code. rev-vdW-DF2 made the structures and vibrations, from starts that learned potentials proposed, and r²SCAN+rVV10, optB88-vdW and RPBE are single points on those structures. optB88-vdW is close kin to rev-vdW-DF2, so their agreement shows little, and RPBE has no dispersion, so it binds large fragments too weakly. A star marks what is adsorbed. Each fragment is alone in its cell on a clean face, where a film that grows is crowded and rough. Energies are electronic, with no zero-point energy unless they say so. The slab is Ti32Si32, with its lowest 36 atoms held, in a cell of 0.97 nm² by 25 Å, with a dipole correction. Its k-mesh is 2×2 shifted for structures and 3×3 shifted for energies, which are extrapolated from a Gaussian smearing of 0.2 eV. Each energy had a search for lower electronic states. rev-vdW-DF2's also tested for a magnet, and the other methods have spin only where it found one. Wavenumbers are with the slab held still, so by the reduced mass the stretch of a bond to one of its atoms is too low, by up to about half where that atom is much the lighter. Reactants and products are each at their lowest found, and apart, from runs that aren't among those timed here. Atoms count as bonded within 1.22 times the sum of their covalent radii plus 0.1 Å, and hollows of different stacking aren't told apart.", "search": "The learned potential PET-MAD began 32 scans, and refined the lowest, which it also tried at 24 other places. Another learned potential climbed from 32 copies of the lowest tops. DFT tried 2 of the lowest paths, and a lower one may exist. Moves between sites and conformers are taken to be faster than the step. One calculator jumped between all these structures, which is the likely cause of any warning on its trajectory's energy.", "known_errors": ["Against 15 barriers of small molecules on Ru, Rh, Ir and NiAl, derived from measurements (three are those of functionals that match molecular beams, one of them RPBE), the mean absolute error was 0.41 eV (46% of the mean size) in rev-vdW-DF2, 0.50 (55%) in r²SCAN+rVV10, 0.35 (39%) in optB88-vdW and 0.16 (18%) in RPBE. On average rev-vdW-DF2 put the 7 from the gas 0.56 eV (77%) too low, the 5 splittings on the surface 0.29 eV (31%) too low and the 3 recombinations 0.28 eV (22%) too high. In rev-vdW-DF2, 29 differences between them of over 0.2 eV (0.87 on average) were 58% off, and 86% had the right sign. So rev-vdW-DF2 missed our pass mark (0.2 eV and 25%, with differences under 50% off and 85% right in sign). RPBE met it. Trends between faces are barely tested. No measured case had a halogen, a precursor or a large ligand, or was on Mo or a silicide.", "In all 26 whole reactions that were checked against tabulated enthalpies (of metal halides, carbonyls and RuO₄), all four methods put the way from the gaseous precursor to the film too far uphill, by a mean 1.6 to 1.9 eV a molecule (47% to 57% of the mean size). Their spread doesn't show this error, and how it's shared among the steps is unknown.", "A random 162 steps were searched again on PET-MAD alone, about three times as hard and from another seed. In rev-vdW-DF2 its top was over 0.1 eV lower (about 14% of a typical barrier) in 24, and that much higher in 11. Only 10 of the lower ones were converged saddles that lead to the products, and those were at most 0.5 eV lower.", "As a test of the program alone, VASP made r²SCAN+rVV10 single points on the same structures for 1099 steps of smaller fragments without spin. Its barriers differed from our DFT code's by a mean 0.004 eV (0.6% of their mean size), and by at most 0.03."], "outcome": "The top is a saddle that was converged on DFT's forces, with a negative curvature along its mode. DFT relaxations from its two sides gave the structures before and after it. Those could stop at 0.05 eV/Å, so either may be a shelf and no true minimum.", "top_above_the_reactants_eV": {"rev-vdW-DF2": 1.66, "r²SCAN+rVV10": 1.6, "optB88-vdW": 1.61, "RPBE": 1.77, "range": "0.17 eV, 10% of their mean size (0.06 eV without RPBE)"}, "reaction_energy_eV": {"rev-vdW-DF2": 1.26, "r²SCAN+rVV10": 1.23, "optB88-vdW": 1.22, "RPBE": 1.35, "range": "0.13 eV, 10% of their mean size (0.04 eV without RPBE)", "signs": "agree"}, "rates": {"about": "By transition-state theory, at kT/h over the highest in free energy of the top and the two sides, with no tunnelling, diffusion or count of equivalent paths. Where two fragments meet, a constant is per site, and is to be multiplied by both coverages. The adsorbate's atoms vibrate harmonically on a rigid slab, with imaginary modes and those under 50 cm⁻¹ raised to that, which understates the entropy of what is loosely bound.", "°C": [200, 300, 400], "forward": {"rev-vdW-DF2_zero_point_change_to_the_top_eV": 0.0, "rev-vdW-DF2_prefactor_over_the_top_at_300_°C_per_s": "3.6e+12", "log10_rate_constant_per_s": {"rev-vdW-DF2": [-5.1, -2.0, 0.2], "r²SCAN+rVV10": [-4.5, -1.5, 0.6], "optB88-vdW": [-4.6, -1.6, 0.5], "RPBE": [-6.2, -3.0, -0.6], "range": [1.7, 1.5, 1.2], "range_without_RPBE": [0.6, 0.5, 0.4]}}, "backward": {"rev-vdW-DF2_zero_point_change_to_the_top_eV": -0.04, "rev-vdW-DF2_prefactor_over_the_top_at_300_°C_per_s": "3.3e+12", "log10_rate_constant_per_s": {"rev-vdW-DF2": [8.7, 9.4, 9.8], "r²SCAN+rVV10": [8.9, 9.6, 10.0], "optB88-vdW": [8.6, 9.3, 9.8], "RPBE": [8.4, 9.1, 9.7], "range": [0.5, 0.5, 0.3], "range_without_RPBE": [0.3, 0.3, 0.2]}}}, "in_rev-vdW-DF2": {"apart": {"Ti(cyclo[CCHCHCHCH])*": "Ti to 2 Si and 3 Ti; C to 1 Si and 2 Ti; C to 1 Ti", "Ti*": "Ti to 3 Si and 2 Ti", "cyclo[CCHCHCHCH]*": "C to 1 Si and 1 Ti; C to 1 Ti (×4)"}, "along_the_path": {"before": {"eV_against_the_top_on_the_structures_mesh": -0.11, "parting_Ti1–C9_Å": 2.35, "bonded": "Ti to 2 Si and 4 Ti; C to 1 Si and 1 Ti; C to 1 Ti (×4)"}, "top": {"eV_against_the_top_on_the_structures_mesh": 0.0, "parting_Ti1–C9_Å": 2.85, "bonded": "Ti to 2 Si and 3 Ti; C to 1 Si and 1 Ti; C to 1 Ti (×4)"}, "after": {"eV_against_the_top_on_the_structures_mesh": -0.23, "parting_Ti1–C9_Å": 4.02, "bonded": "Ti to 3 Si and 2 Ti; C to 1 Si and 1 Ti; C to 2 Ti; C to 1 Ti (×3)"}}, "at_the_top": {"bonds_to_the_slab_Å": {"Ti1–Si(s)": [2.38, 2.66], "Ti1–Ti(s)": [2.75, 2.92, 3.41], "C2–Si(s)": [1.86], "C2–Ti(s)": [2.27], "C3–Ti(s)": [2.32], "C5–Ti(s)": [2.43], "C7–Ti(s)": [2.48], "C9–Ti(s)": [2.36]}, "own_bonds_Å": {"C2–C3": 1.43, "C3–C5": 1.43, "C5–C7": 1.42, "C2–C9": 1.44, "C7–C9": 1.42}, "bader_charge_e": -0.68, "bader_charges_e": {"Ti1": 0.74, "C2": -0.8, "C3": -0.23, "C5": -0.13, "C7": -0.14, "C9": -0.23}, "work_function_eV": {"clean": 4.59, "with_it": 3.61}, "d_band_centre_of_the_bonded_atoms_when_clean_eV": 1.03, "moment_of_the_cell_μB": 1.7, "largest_move_of_a_slab_atom_Å": 0.39, "wavenumbers_cm-1": "67i 87 111 177 192 259 262 304 364 571 627 718 770 815 822 848 876 999 1026 1052 1113 1149 1285 1319 1372 1390 2869 2967 3095 3137", "structure_Å": "Ti1 0.00 0.00 1.30; C2 3.76 -1.56 1.48; C3 3.76 -2.99 1.52; H4 4.65 -3.64 1.39; C5 2.52 -3.44 2.07; H6 2.21 -4.46 2.25; C7 1.76 -2.29 2.42; H8 0.80 -2.32 2.92; C9 2.50 -1.13 2.04; H10 2.27 -0.08 2.25; Si(s) 0.53 -0.29 -1.00; Ti(s) -2.02 -0.24 -0.80; Ti(s) -0.02 2.12 -0.44; Ti(s) 2.21 -2.24 -0.02; Si(s) -0.46 -2.29 0.02; Si(s) 4.49 -0.67 0.02"}}, "run_times": ["a search for a fragment's poses with the learned potential PET-MAD (74 atoms): 546 s on 16 vCPUs (AMD EPYC).", "a search for a step's saddles with the learned potential PET-MAD (74 atoms): 1,674 s on 16 vCPUs (AMD EPYC).", "rev-vdW-DF2 search for a saddle and its ends in our DFT code, with the learned potential PET-MAD choosing the steps, 2 runs (74 atoms): 1,335 to 1,516 s each on 16 vCPUs (AMD EPYC, Intel Xeon).", "rev-vdW-DF2 relaxation of a slab in our DFT code (64 atoms): 52 s on 16 vCPUs (Intel Xeon).", "rev-vdW-DF2 single point on a slab in our DFT code, with a search for lower electronic states, 3 runs (64 to 74 atoms): 60 to 661 s each on 16 vCPUs (AMD EPYC, Intel Xeon).", "r²SCAN+rVV10 single point on a slab in our DFT code, with a search for lower electronic states, 2 runs (64 to 74 atoms): 301 to 346 s each on 16 vCPUs (AMD EPYC, Intel Xeon).", "optB88-vdW single point on a slab in our DFT code, with a search for lower electronic states, 2 runs (64 to 74 atoms): 72 to 657 s each on 16 vCPUs (Intel Xeon).", "RPBE single point on a slab in our DFT code, with a search for lower electronic states, 2 runs (64 to 74 atoms): 32 to 157 s each on 16 vCPUs (AMD EPYC, Intel Xeon).", "searches for saddles and their ends with a learned potential, and not DFT (74 atoms): 40 s on one shared H100.", "rev-vdW-DF2 force constants of an adsorbate by finite differences in our DFT code, 2 runs (74 atoms): 501 to 709 s each on 16 vCPUs (AMD EPYC)."]}